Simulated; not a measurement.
{"fragment": "Co(CO)", "formula": "CoCO", "covered_by": "Al(CH3)*, 6 in the cell, or 6.6 a nm²", "face": "CoAl(110)", "about": "Part of a network of reactions for the thermal atomic layer deposition of CoAl on itself. The slab was cut from the crystal at rev-vdW-DF2's lattice (a = 2.839 Å), and is 6.2 Å thick, with its lowest 50% of atoms held and Al and Co outermost. It's the face that NiAl and RhAl have lowest in rev-vdW-DF2, and its surface energy is 5% above that of CoAl's own lowest, (210), at the middle of the film's range of chemical potentials. In rev-vdW-DF2's tests of this slab with Cl, CO and an adatom, a finer k-mesh than the energies' moved an energy of adsorption by up to 0.02 eV (0.8%), a wider cell (where the site was the same) by 0.006 eV (0.3%), and more held layers by 0.04 eV (1.9%), where the percentages are of those energies' mean size. The clean slab has no moment in rev-vdW-DF2, but r²SCAN+rVV10 has a magnetic state that is 41 meV an atom lower, which isn't used.", "method": "Plane-wave PAW DFT in our DFT code. rev-vdW-DF2 made the structures and vibrations, from starts that learned potentials proposed, and r²SCAN+rVV10, optB88-vdW and RPBE are single points on those structures. optB88-vdW is close kin to rev-vdW-DF2, so their agreement shows little. RPBE has no dispersion, so it binds large fragments too weakly, to the slab and to each other. A star marks what is adsorbed. Energies are electronic, with no zero-point energy unless they say so. PET-MAD ran with D3 dispersion. The slab is Al32Co32, with its lowest 32 atoms held, in a cell of 0.91 nm² by 25 Å, with a dipole correction. Its k-mesh is 2×2 shifted for structures and 3×3 shifted for energies, which are extrapolated from a Gaussian smearing of 0.2 eV. Each energy had a search for lower electronic states. rev-vdW-DF2's also tested for a magnet, and the other methods have spin only where it found one. In a bond or a structure the slab's atoms are marked (s) and the layer's (l), and z is from the slab's highest atom under the layer alone. Atoms count as bonded within 1.22 times the sum of their covalent radii plus 0.1 Å, and hollows of different stacking aren't told apart. Wavenumbers are with the slab held still, so by the reduced mass the stretch of a bond to one of its atoms is too low, by up to about half where that atom is much the lighter. The layer is held still too, so the stretch of a heavy atom's bond to one of its light atoms can be several times too low. The layer's copies are spectators, and whatever the equation names is added to them. Every structure has that same count, which stay whole on the slab but are arranged anew, and its energy is taken against the layer alone, as its own search arranged it, which needn't be the lowest way. What is added can squeeze the spectators into the rest of a small cell, which can cost more than on a wide face at this coverage. Only a metal atom that is added, bare or in a complex, may bond to spectators, and not if one of its ligands is their like. Any other bond to one counts as another species, and so as another step. Whether such a layer would form, or last at a process's temperature, isn't tested here.", "the_layer_alone_in_rev-vdW-DF2": {"copies_by_their_bonds": {"Al to 2 Al and 2 Co": 6}, "contacts_of_bonding_length_between_copies": {"Al–Al": 4}}, "known_errors": ["Against 9 binding energies of H, O and small molecules on Ru, Rh and Ir, derived from measurements, the mean absolute error was 0.33 eV (29% of the mean size) in rev-vdW-DF2, 0.49 (43%) in r²SCAN+rVV10, 0.33 (29%) in optB88-vdW and 0.29 (25%) in RPBE. In rev-vdW-DF2, all of them were too strong. RPBE's error is mostly that of NH₃ and two alkanes, which it binds too weakly or not at all. In rev-vdW-DF2, 7 differences between them of over 0.2 eV (0.61 on average) were 25% off, and 100% had the right sign. So rev-vdW-DF2 missed our pass mark (0.2 eV and 25%, with differences under 50% off and 85% right in sign). Trends between faces are barely tested. No measured case had a halogen, a precursor or a large ligand, or was on Mo or a compound.", "In all 26 whole reactions that were checked against tabulated enthalpies (of metal halides, carbonyls and RuO₄), all four methods put the way from the gaseous precursor to the film too far uphill, by a mean 1.6 to 1.9 eV a molecule (47% to 57% of the mean size). Their spread doesn't show this error, and how it's shared among the steps is unknown.", "That check is of clean faces. Among spectators only two values were checked, water's binding among O on Ru and CO's barrier to burning among O on Rh (with 0.44 of a layer, against the measured 0.5), and the mean absolute error was 0.18 eV (20% of the mean size) in rev-vdW-DF2, 0.33 (37%) in r²SCAN+rVV10, 0.18 (21%) in optB88-vdW and 0.27 (30%) in RPBE. These are too few for a pass.", "A lower arrangement may exist. A fragment that is no step's reactant has seldom had such a start.", "Of 161 random states and tops on covered faces, a search twice as long from another seed found one lower by over 0.1 eV for 29 (18%), by 1.12 eV at most, and only a higher one for 25. It found one for 1 of the 2 that had none.", "In 14 random cases with no spin in the narrower cells, VASP's r²SCAN+rVV10 gave the saddles' heights over their two ends within 0.008 eV of this program's on average (1.0% of their mean size), and 0.04 eV at worst."], "search": "The learned potential PET-MAD relaxed 72 starts, and then 48 changes to the lowest. One more had DFT's state on the clean face, held while the spectators settled. Some were set aside, as it bonded to a spectator (5 starts). Another learned potential relaxed the lowest again. DFT relaxed 4 of the proposed structures.", "reaction": "Co(solid) + CH4(g) + H2O(g) → Co(CO)* + 3 H2(g)", "its_energy_eV": {"covered": {"rev-vdW-DF2": 0.68, "r²SCAN+rVV10": 1.19, "optB88-vdW": 0.59, "RPBE": 1.39, "range": "0.80 eV, 83% of their mean size (0.60 eV without RPBE)", "signs": "agree"}, "clean": {"rev-vdW-DF2": 1.94, "optB88-vdW": 1.85, "RPBE": 2.11}}, "rise_from_the_clean_face_eV": {"rev-vdW-DF2": -1.26, "optB88-vdW": -1.26, "RPBE": -0.72, "range": "0.54 eV, 50% of their mean size (0.00 eV without RPBE)", "signs": "agree"}, "in_rev-vdW-DF2": {"bonded": "Co to 2 Al and 2 Co; Co to a spectator's Al (×4)", "bonded_on_the_clean_face": "Co to 2 Al and 2 Co; C to 1 Co", "bonds_to_the_slab_Å": {"Co1–Al(s)": [2.39, 2.39], "Co1–Co(s)": [2.68, 2.69]}, "own_bonds_Å": {"Co1–C2": 1.72, "C2–O3": 1.17}, "bader_charge_e": -2.41, "bader_charges_e": {"Co1": -2.01, "C2": 0.72, "O3": -1.12}, "work_function_eV": {"the_layer_alone": 4.23, "with_it": 4.94}, "wavenumbers_cm-1": "81 119 191 217 233 441 477 587 1920", "to_the_nearest_spectators_Å": ["Co1–Al(l) 2.40", "Co1–Al(l) 2.40", "Co1–Al(l) 2.45", "Co1–Al(l) 2.45"], "structure_Å": "Co1 0.00 0.00 1.72; C2 0.00 0.00 3.43; O3 0.00 0.01 4.60; Al(s) 0.85 1.23 -0.15; Al(s) -0.85 -1.23 -0.15; Co(s) -1.65 1.13 -0.07; Co(s) 1.65 -1.13 -0.07; Al(l) -0.80 2.25 1.94; Al(l) 0.80 -2.26 1.94; Al(l) 2.42 0.37 1.89; Al(l) -2.42 -0.37 1.89"}, "notes": ["The solid metal has r²SCAN+rVV10's own change with spin, which is larger than rev-vdW-DF2's. So no energy against it is given in that method where the surface takes rev-vdW-DF2's."], "doubts": ["Some of these results are doubtful; see the notes after them."], "notes_on_the_results": {"doubts": ["Co(CO)* on the clean face has a moment, but r²SCAN+rVV10 would make the whole slab a magnet. So that method ran without spin, and its energy includes rev-vdW-DF2's change with spin, of -0.35 eV."]}, "run_times": ["a search for a fragment's layers with the learned potential PET-MAD (119 atoms): 3,109 s on 16 vCPUs (AMD EPYC).", "anneals by molecular dynamics, and relaxations with a learned potential, and not DFT (94 atoms): 116 s on one shared H100.", "relaxations with a learned potential, and not DFT, 2 runs (94 to 97 atoms): 1 s each on one shared H100.", "rev-vdW-DF2 relaxation of a slab in our DFT code, 9 runs (94 to 97 atoms): 56 to 368 s each on 16 vCPUs (AMD EPYC, Intel Xeon).", "rev-vdW-DF2 single point on a slab in our DFT code, with a search for lower electronic states, 3 runs (94 to 97 atoms): 27 to 1,017 s each on 16 vCPUs (AMD EPYC, Intel Xeon).", "a search for a fragment's poses with the learned potential PET-MAD (67 atoms): 413 s on 16 vCPUs (AMD EPYC).", "a search for a fragment's poses among spectators with the learned potential PET-MAD (97 atoms): 550 s on 16 vCPUs (AMD EPYC).", "a search for spectators' places around a held fragment with the learned potential PET-MAD (97 atoms): 142 s on 16 vCPUs (Intel Xeon).", "r²SCAN+rVV10 single point on a slab in our DFT code, with a search for lower electronic states, 2 runs (94 to 97 atoms): 108 to 240 s each on 16 vCPUs (AMD EPYC, Intel Xeon).", "optB88-vdW single point on a slab in our DFT code, with a search for lower electronic states, 2 runs (94 to 97 atoms): 39 to 58 s each on 16 vCPUs (AMD EPYC, Intel Xeon).", "RPBE single point on a slab in our DFT code, with a search for lower electronic states, 2 runs (94 to 97 atoms): 34 to 52 s each on 16 vCPUs (AMD EPYC, Intel Xeon).", "rev-vdW-DF2 force constants of an adsorbate by finite differences in our DFT code (97 atoms): 304 s on 16 vCPUs (Intel Xeon)."]}